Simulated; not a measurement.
{"film": "IrAl", "face": "IrAl(110)", "precursor": "Ir(C2H4)2Cp", "co_reactants": ["AlCl3", "H2"], "abbreviations": {"CpH": "cyclopentadiene, C5H6", "Cp": "cyclopentadienyl, C5H5"}, "about": "A calculated cycle of thermal atomic layer deposition (ALD), in growth on one face of the film itself, so it says nothing of nucleation on another material. Its values are calculated, and use a measurement only where they say so. The precursor and the process may never have been tried, and volatility wasn't calculated. * marks an adsorbed species, (g) a gas and (s) a solid. Formulas show which atoms are joined, and no multiple bonds.", "caveat": "In rev-vdW-DF2's tests of this slab with Cl, CO and an adatom, a finer k-mesh than the energies' moved an energy of adsorption by up to 0.04 eV (2.2%), a wider cell (where the site was the same) by 0.02 eV (1.0%), and more held layers by 0.08 eV (4.1%), where the percentages are of those energies' mean size.", "series": ["Thermal ALD on IrAl(110) with AlCl3 and then H2, in which the metal's precursor changes", "Thermal ALD on IrAl(110) from Ir(C2H4)2Cp, in which the co-reactant changes", "Thermal ALD from Ir(C2H4)2Cp and AlCl3 and then H2, in which the film or its face changes"], "conditions": "Ir(C2H4)2Cp at 10 Pa for 2 s, then AlCl3 at 100 Pa for 10 s, then H2 at 100 Pa for 10 s, each followed by 5 s in vacuum. Single AlCl3 units are in equilibrium with larger molecules, which are taken to land as such units with no barrier.", "method": {"slab": "The slab was cut from the crystal at rev-vdW-DF2's lattice (a = 3.006 Å), and is 6.5 Å thick, with its lowest 50% of atoms held and Al and Ir outermost. In rev-vdW-DF2 it had the lowest surface energy, by only 1 to 3%, of 8 endings of 5 low-index faces that aren't polar, each in its smallest cell, at chemical potentials midway between those of the film's equilibria with its two neighbouring solids.", "dft": "Plane-wave PAW DFT in our DFT code. Each adsorbed fragment and each step was calculated alone on a slab about 11 to 14 Å wide. Learned potentials proposed poses and paths, and rev-vdW-DF2 gave the structures and the adsorbates' harmonic vibrations. r²SCAN+rVV10, optB88-vdW and RPBE are single points on those. optB88-vdW is close kin to rev-vdW-DF2, so their agreement shows little. RPBE has no dispersion, and can leave a molecule unbound on those structures, which acts as a false barrier to its landing, so its kinetics means little for bulky precursors.", "network": "The steps were listed by rule: the loss of each ligand, the scissions of small fragments, chosen transfers of H and of ligands, and the ways to volatile products. A step outside that list may be faster. A metal complex or silane that any of our cycles doses is taken only in the pose in which it lands, even where a step makes it on the face. Some have a form that is lower by 0.2 to about 2 eV, so such a step can be far too slow. A larger ligand breaks down only by the one or two routes that a rough search with the learned potential PET-MAD found easiest, and takes H in one order. That choice matters: for one Ru precursor, adding other cycles' carbon fragments cut the growth 7 to 600 times, and the precursor's own deposition thousands of times. The co-reactant by itself runs on all this cycle's steps, which depend on the precursor's ligands, so its own deposit, and whether growth counts as self-limited, can differ greatly between cycles on one face.", "rates": "Harmonic transition-state theory, on the adsorbates' own modes less a saddle's lowest, with those under 50 cm⁻¹ raised to that, and ideal gases with their full entropy. There's no tunnelling, and equivalent paths count once. Diffusion and a molecule's landing in its adsorbed state are assumed to have no barrier. An atom joins or leaves a solid, with no barrier, as a bare adatom. On a flat face a lone one usually lies well above the solid, so the last ligand may leave more easily at a real step or island. A metal atom can also do so with one of the face's O, as at a kink, and in a further run with one halogen. Either can give etching, which may or may not be real. Where DFT's layers of a compound film's own elements, or of Al or Zn, gather into islands, atoms also pass straight between those and the solids, which can speed etching as well as growth, though a step's values are a lone adatom's. Other atoms first have to leave theirs.", "simulation": "Our own mean-field rate equations, with 15 sites a nm² and nothing fitted to measurements, ran from the clean face for up to 100 cycles. Residues can go on building up for thousands, so even a growth that isn't marked as still changing may later fall, or stop. By-products never return, one with a metal, Si or B but no C or H leaves no faster than its vapour pressure in that functional allows (where it isn't also a reactant, and the calculated solids and 100 Pa of O2 can make it up; RPBE's is often many powers of ten above the others', and can give false etching), and the face keeps its structure. In a cycle, residues stay on top and block the face, and a solid that their chemical potentials favour is only noted. The precursor was also run by itself, on the steps that all its cycles on this face share, and once more with its metal's carbides, nitrides, oxides and phosphides free to grow and one atomic layer of the film within reach. Any carbon of its own can also become graphite, with no barrier, in a third such run, and in no other. In those three its own O, and its N except on a nitride, are crowded as its other fragments are. No other solid has a surface of its own, so the model can miss the growth of an oxide that ends a real window. The cycles ended sooner only where they repeated exactly, or were very slow to integrate. Any others are marked as still changing if their deposit varied by over 5% plus 0.005 atoms a nm² in the last 30, unless they swing. A swing's mean can depend on the time steps. The metal and each calculated compound of the film's two elements can grow, with no barrier to nucleation or to mixing, though a bare metal atom reaches a compound only through its pure solid, and one atomic layer of the earlier film can react in each cycle, or in the whole of a reactant's run by itself. Many windows rest on that depth. Bare foreign adatoms that are under 1e-20 a site name no solid, unless the face also holds islands of them, or bare carbon chains. A gas whose solids weren't calculated is assumed to have another halide's vapour pressure: IrCl3 takes IrI3's. In rev-vdW-DF2 at 300 °C, 37 pairs of one metal's like chlorides, bromides and iodides, of which at least one was under 100 Pa, differed by a mean 0.8 powers of ten (6% of the free energy of vaporisation), and Mo's and Rh's fluorides by up to 4.", "crowding": "A fragment's binding weakens as in DFT's layers of it, or of one with the same two or more atoms other than H, and steeply beyond the densest, which a small cell can make too sharp for a large ligand. Any other, and NH3, is raised by the layer's spreading pressure times its van der Waals footprint, and if it's volatile by at most its binding. Any attraction in DFT's layers is left out, unless single atoms gather into islands. A gas with a calculated vapour pressure counts as volatile above 1e-4 Pa, a sharp switch that can itself start or stop the growth. Only this cycle's own layers lend their curves, so another cycle on this face may crowd the same fragment differently. A molecule that may lie on top of the layer takes almost no room, so one that evaporates slowly can pile up past a layer. A metal complex's saddle is raised as its reactants are, and any other by the mean of its two sides. There are no hydrogen bonds between unlike species, so NH3 and H2O are hindered too much. In 5678 of our rev-vdW-DF2 calculations of a fragment or a saddle in a layer of another, made after this rule was chosen, the mean rise was 0.52 eV, and 0.80 eV by this rule, whose mean error was 0.50 eV (77% of the rises' mean size). 40% of those layers were of O, CO, Cl or F, and 75% on pure metals. A full layer can jam, since a step's products need their whole size in it, which can give a false lack of growth. Growth can be very sensitive to those sizes: making one residue 7% smaller cut one cycle's a hundredfold, and giving fragments that differ only in H their own sizes, in place of one, moved some onsets by over 200 K, in several functionals alike. The model also assumes that H crowds only H, that bare metal atoms crowd only each other, that a co-reactant's own O, N, halogen, Si, B, Al or Zn species crowd only each other (but for O beside a halide or oxide precursor), and that all the rest crowd each other. In DFT's layers those groups do crowd each other. The assumption stands in for a real layer's defects and for reactions on top of it, so the groups' amounts can add up to more than a real face holds. One further run has a single group. Where a layer was calculated in two cells, and its lone fragment binds more strongly in the wider one than in the narrower, that gain is left out, as is any smaller repulsion."}, "checks_against_measurements": ["This model missed our pass mark against published processes (70% of each outcome right, and temperatures within 50 K, better than guessing their median and 75% in order). So did an earlier version, whose cases guided its changes. It ran at its own doses, on flat faces, and is fitted to no case, but wasn't built blind to any. Growth counted, self-limited or not, at any temperature that the paper tried, unless one foreign solid stayed favoured. The figures are rev-vdW-DF2's. Its new cases are too few for a pass. Of 6 processes that grew the metal, it grew it in 3, but all of those are just old cases with one more dose. In 6 that grew an oxide or a nitride, it grew no metal, but nothing else either. For 7 precursors, its temperatures of decomposition were a mean 219 K from the published ones (42% of the absolute temperature; +162 K with its sign), or 120 K (23%; +40 K) if their carbon can become graphite, against 85 K for guessing their median. Many of the published ones are only upper bounds, and one is disputed. On the old cases, which are no test of the changes, it grew the metal in 19 of the 24 that did (RPBE in 4, and rev-vdW-DF2 in 2 if every adsorbate crowds every other), and wrongly in 3 of the 11 that didn't. It was off by 78 K (16%; +58 K) in 18 lowest reported temperatures of growth, against 47 K for guessing, and by 267 K (50%; +255 K) in 8 of decomposition, or 126 K (24%; +37 K) with graphite, against 86 K. Temperatures outside 50 to 650 °C count as those ends, and without graphite 9 of the 15 precursors didn't decompose below 650 °C. Most of the processes that grew the metal burn the ligands of Ru, Rh or Ir, and none confirms the model's growth from a chloride, or of a silicide or an aluminide.", "Against the tabulated enthalpies of 26 whole reactions of 12 precursors (halides, carbonyls and RuO₄), for each molecule of precursor, the mean absolute error was 1.57 eV (47% of the mean size) in rev-vdW-DF2, 1.59 (47%) in r²SCAN+rVV10, 1.94 (57%) in optB88-vdW and 1.76 (52%) in RPBE. Every one was too far uphill in every method, so the methods' spread doesn't show this error. VASP repeated three of them in all but RPBE, and was a further 0.05 to 0.36 eV uphill (2% to 13% of the error). In rev-vdW-DF2, 93 differences between them of over 0.3 eV (5.1 on average) were 15% off, and 95% had the right sign. So rev-vdW-DF2 missed our pass mark (0.5 eV and 15%). For 3 that burn two precursors' ligands, the mean absolute error was 5.53 eV (8.9% of the mean size) in rev-vdW-DF2, 4.46 (7.1%) in r²SCAN+rVV10, 5.67 (9.1%) in optB88-vdW and 4.88 (7.8%) in RPBE. So rev-vdW-DF2 missed our pass mark (the same).", "Against 15 barriers of small molecules on Ru, Rh, Ir and NiAl, derived from measurements (three are those of functionals that match molecular beams, one of them RPBE), the mean absolute error was 0.41 eV (46% of the mean size) in rev-vdW-DF2, 0.50 (55%) in r²SCAN+rVV10, 0.35 (39%) in optB88-vdW and 0.16 (18%) in RPBE. On average rev-vdW-DF2 put the 7 from the gas 0.56 eV (77%) too low, the 5 splittings on the surface 0.29 eV (31%) too low and the 3 recombinations 0.28 eV (22%) too high. In rev-vdW-DF2, 29 differences between them of over 0.2 eV (0.87 on average) were 58% off, and 86% had the right sign. So rev-vdW-DF2 missed our pass mark (0.2 eV and 25%, with differences under 50% off and 85% right in sign). RPBE met it. Trends between faces are barely tested. No measured case had a halogen, a precursor or a large ligand, or was on Mo or a silicide.", "Against 9 binding energies of H, O and small molecules on Ru, Rh and Ir, derived from measurements, the mean absolute error was 0.33 eV (29% of the mean size) in rev-vdW-DF2, 0.49 (43%) in r²SCAN+rVV10, 0.33 (29%) in optB88-vdW and 0.29 (25%) in RPBE. In rev-vdW-DF2, all of them were too strong. RPBE's error is mostly that of NH₃ and two alkanes, which it binds too weakly or not at all. In rev-vdW-DF2, 7 differences between them of over 0.2 eV (0.61 on average) were 25% off, and 100% had the right sign. So rev-vdW-DF2 missed our pass mark (0.2 eV and 25%, with differences under 50% off and 85% right in sign). Trends between faces are barely tested. No measured case had a halogen, a precursor or a large ligand, or was on Mo or a compound."], "this_network": {"fragments": 76, "steps": {"with a saddle": 91, "with no saddle on their lowest proposed path": 1, "with an estimated top": 7, "dropped, since a fragment of theirs falls apart by itself": 1}, "layers": 13}, "how_steps_are_given": "Each functional's list is the reaction energy and the barrier (electronic, in eV), and log10 of the rate constant per second at 200, 300 and 400 °C. All are for the bare face, and count from reactants that lie apart, so crowding changes them. A rate is the constant times each reactant's coverage, and a landing's is for one site at its dose's pressure. The bonds and the prefactor are rev-vdW-DF2's, and the prefactor goes with the electronic barrier at 300 °C. The lists of fastest steps rank only scissions, chosen transfers and desorption, and not additions or most other reverse steps, which may be faster.", "cycle": {"simulation": "rev-vdW-DF2's at 300 °C", "outcome": "self-limited growth", "its last cycle's balance for each Ir atom, to two figures, without traces but with side reactions, which an endless supply of gas can make huge": "Ir(C2H4)2Cp(g) + 0.16 [AlCl3]2(g) + 0.41 AlCl3(g) + 1.6 H2(g) → 0.73 IrAl(s) + 0.27 Ir(s) + 0.99 CpH(g) + 2 C2H4(g) + 2.2 HCl(g)", "route": "One closed route along that cycle's net flows, for one unit of IrAl. Others run beside it, so its net reaction needn't be the balance.", "net": {"reaction": "Ir(C2H4)2Cp(g) + AlCl3(g) + 2 H2(g) → IrAl(s) + CpH(g) + 2 C2H4(g) + 3 HCl(g)", "electronic energy, and free energy at 200, 300 and 400 °C with each gas at 1 bar, in eV": {"rev-vdW-DF2": [1.07, -0.47, -0.79, -1.1], "r²SCAN+rVV10": [1.14, -0.4, -0.72, -1.03], "optB88-vdW": [1.24, -0.3, -0.62, -0.93], "RPBE": [0.71, -0.83, -1.14, -1.45]}, "agreement": "The functionals agree on the sign at 300 °C, where they differ by up to 0.52 eV, or 64% of its mean size.", "by_other_methods": {"about": "Enthalpy at 298 K, partly from measurement. The gases and the solid's free atoms are in each method, in Gaussians, with rev-vdW-DF2's vibrations. The atoms condense by their elements' measured enthalpies of sublimation (CRC Handbook, 2000), and a compound forms from its elements in rev-vdW-DF2. It has no spin–orbit coupling, whose lowering of a heavy atom would put deposition further downhill. No rate or simulation uses it. Against the tabulated enthalpies of 12 reductions of gaseous halides and oxides by H₂, the mean absolute error was 0.46 eV (20% of the mean size) in ωB97M-V, 0.55 (23%) in ωB97M(2) and 0.35 (15%) in CCSD(T). So ωB97M-V missed our pass mark (0.5 eV and 15%). On the 26 reactions by which the slabs' methods were checked, the mean absolute error was 0.72 eV (21% of the mean size) in ωB97M-V, 0.85 (25%) in ωB97M(2) and 0.32 (9.4%) in CCSD(T). On the 3 that burn ligands, the mean absolute error was 1.68 eV (2.7% of the mean size) in ωB97M-V, 1.68 (2.7%) in ωB97M(2) and 0.32 (2.1%) in CCSD(T) (on the 1 that gave a value). No scored case had Rh or Ir.", "enthalpy_at_25_°C_eV": {"CCSD(T)": 1.56, "ωB97M-V": 1.38, "ωB97M(2)": 2.16}}}, "doses": [{"dose": "Ir(C2H4)2Cp", "sum": "Ir(C2H4)2Cp(g) → Ir(s) + CCHCHCHC* + 2 C2H4(g) + H2(g)", "steps": [{"step": "Ir(C2H4)2Cp(g) → Ir(C2H4)2(Cp)*", "rev-vdW-DF2": [-0.66, 0.0, 3.7, 3.6, 3.6], "r²SCAN+rVV10": [-0.84, 0.0, 3.7, 3.6, 3.6], "optB88-vdW": [-0.72, 0.0, 3.7, 3.6, 3.6], "RPBE": [0.39, 0.39, -5.7, -4.7, -4.0]}, {"step": "Ir(C2H4)2(Cp)* → Ir(cyclo[CCHCHCHCH])(C2H4)2* + H*", "rev-vdW-DF2": [-2.01, 0.09, 12.7, 12.6, 12.6], "r²SCAN+rVV10": [-2.34, 0.04, 13.0, 13.1, 13.0], "optB88-vdW": [-1.75, 0.16, 11.9, 12.0, 12.0], "RPBE": [-0.82, 0.31, 10.3, 10.6, 10.9], "bonds_at_the_saddle": "C–H 1.47 Å", "log10_prefactor": 13.4}, {"step": "Ir(cyclo[CCHCHCHCH])(C2H4)2* → Ir(C2H4)2* + cyclo[CCHCHCHCH]*", "rev-vdW-DF2": [0.42, 0.79, 5.2, 6.8, 7.9], "r²SCAN+rVV10": [0.56, 1.03, 2.7, 4.7, 6.1], "optB88-vdW": [0.23, 0.6, 7.3, 8.5, 9.3], "RPBE": [-0.02, 0.53, 8.0, 9.0, 9.8], "bonds_at_the_saddle": "Ir–C 2.44 Å", "log10_prefactor": 13.7}, {"step": "Ir(C2H4)2* → Ir(C2H4)* + C2H4*", "rev-vdW-DF2": [-0.13, 0.72, 5.9, 7.2, 8.1], "r²SCAN+rVV10": [-0.16, 0.76, 5.6, 6.9, 7.8], "optB88-vdW": [-0.05, 0.75, 5.6, 7.0, 7.9], "RPBE": [-0.27, 0.85, 4.6, 6.1, 7.1], "bonds_at_the_saddle": "Ir–C 2.38 Å", "log10_prefactor": 13.5}, {"step": "cyclo[CCHCHCHCH]* → cyclo[CCCHCHCH]* + H*", "rev-vdW-DF2": [-0.34, 0.47, 9.2, 9.9, 10.4], "r²SCAN+rVV10": [-0.44, 0.41, 9.9, 10.5, 10.9], "optB88-vdW": [-0.32, 0.5, 8.9, 9.7, 10.2], "RPBE": [-0.32, 0.5, 9.0, 9.7, 10.2], "bonds_at_the_saddle": "C–H 1.43 Å", "log10_prefactor": 14.1}, {"step": "cyclo[CCCHCHCH]* → CCHCHCHC*", "rev-vdW-DF2": [-0.34, 0.81, 4.7, 6.2, 7.2], "r²SCAN+rVV10": [-0.4, 0.86, 4.3, 5.8, 6.9], "optB88-vdW": [-0.27, 0.81, 4.8, 6.2, 7.2], "RPBE": [-0.35, 0.87, 4.1, 5.7, 6.8], "bonds_at_the_saddle": "C–C 2.25 Å", "log10_prefactor": 13.3}, {"step": "Ir(C2H4)* → Ir* + C2H4*", "note": "Its lowest proposed path had no saddle. Any further barrier is the height of a pose on that path over the lowest one.", "rev-vdW-DF2": [0.43, 1.11, 1.0, 3.1, 4.6], "r²SCAN+rVV10": [0.42, 1.14, 0.7, 2.9, 4.4], "optB88-vdW": [0.43, 1.11, 1.0, 3.2, 4.7], "RPBE": [0.73, 1.48, -3.0, -0.1, 1.9], "log10_prefactor": 12.9}, {"step": "C2H4* → C2H4(g)", "times": "2", "rev-vdW-DF2": [1.34, 1.34, 3.1, 5.4, 7.0], "r²SCAN+rVV10": [1.57, 1.57, 0.6, 3.3, 5.2], "optB88-vdW": [1.24, 1.24, 4.1, 6.3, 7.7], "RPBE": [0.69, 0.69, 10.0, 11.1, 11.9], "log10_prefactor": 17.2}, {"step": "2 H* → H2*, with no saddle by assumption", "note": "Many starts of H2* fell apart as they relaxed on the learned potential PET-MAD, so the simulation lets it split and rejoin with no saddle, beside any path that has one. DFT didn't test that.", "reaction_energy_eV": {"rev-vdW-DF2": 1.2, "r²SCAN+rVV10": 1.43, "optB88-vdW": 1.09, "RPBE": 1.04}}, {"step": "H2* → H2(g)", "rev-vdW-DF2": [0.04, 0.04, 11.7, 11.6, 11.5], "r²SCAN+rVV10": [0.04, 0.04, 11.7, 11.6, 11.5], "optB88-vdW": [0.06, 0.06, 11.5, 11.5, 11.4], "RPBE": [-0.01, 0.0, 12.2, 12.0, 11.9], "log10_prefactor": 11.9}, {"step": "Ir* → Ir(s)", "reaction_energy_eV": {"rev-vdW-DF2": -1.71, "r²SCAN+rVV10": -1.82, "optB88-vdW": -1.55, "RPBE": -1.53}}]}, {"dose": "AlCl3", "sum": "AlCl3(g) → AlCl2* + Cl*", "steps": [{"step": "AlCl3(g) → AlCl3*", "rev-vdW-DF2": [-2.08, 0.0, 4.0, 4.7, 4.8], "r²SCAN+rVV10": [-2.29, 0.0, 3.1, 4.2, 4.7], "optB88-vdW": [-2.08, 0.0, 3.8, 4.7, 4.8], "RPBE": [-1.08, 0.0, 4.8, 4.8, 4.8]}, {"step": "AlCl3* → AlCl2* + Cl*", "rev-vdW-DF2": [-0.02, 0.26, 10.0, 10.5, 10.8], "r²SCAN+rVV10": [-0.01, 0.16, 11.1, 11.4, 11.6], "optB88-vdW": [0.02, 0.32, 9.3, 9.9, 10.3], "RPBE": [-0.01, 0.35, 9.0, 9.6, 10.1], "bonds_at_the_saddle": "Al–Cl 3.45 Å", "log10_prefactor": 12.8}]}, {"dose": "H2", "sum": "Ir(s) + AlCl2* + CCHCHCHC* + 3 H2(g) + Cl* → IrAl(s) + CpH(g) + 3 HCl(g)", "steps": [{"step": "CCHCHCHC* → cyclo[CCCHCHCH]*", "rev-vdW-DF2": [0.34, 1.15, 1.1, 3.2, 4.7], "r²SCAN+rVV10": [0.4, 1.26, 0.0, 2.3, 3.9], "optB88-vdW": [0.27, 1.08, 2.0, 3.9, 5.3], "RPBE": [0.35, 1.22, 0.4, 2.6, 4.2], "bonds_at_the_saddle": "C–C 2.25 Å", "log10_prefactor": 13.4}, {"step": "AlCl2* → AlCl* + Cl*", "rev-vdW-DF2": [0.11, 0.27, 9.7, 10.2, 10.5], "r²SCAN+rVV10": [0.04, 0.22, 10.2, 10.6, 10.9], "optB88-vdW": [0.19, 0.31, 9.2, 9.8, 10.2], "RPBE": [0.18, 0.34, 9.0, 9.6, 10.0], "bonds_at_the_saddle": "Al–Cl 2.67 Å", "log10_prefactor": 12.5}, {"step": "H2(g) → H2*", "times": "3", "rev-vdW-DF2": [-0.04, 0.0, 5.8, 5.7, 5.7], "r²SCAN+rVV10": [-0.04, 0.0, 5.8, 5.7, 5.7], "optB88-vdW": [-0.06, 0.0, 5.8, 5.7, 5.7], "RPBE": [0.01, 0.01, 5.8, 5.7, 5.7]}, {"step": "AlCl* → Al* + Cl*", "rev-vdW-DF2": [1.03, 1.14, 0.3, 2.4, 3.9], "r²SCAN+rVV10": [1.14, 1.27, -1.2, 1.2, 2.8], "optB88-vdW": [1.08, 1.17, 0.0, 2.1, 3.6], "RPBE": [1.39, 1.47, -3.3, -0.6, 1.3], "bonds_at_the_saddle": "Al–Cl 2.78 Å", "log10_prefactor": 12.4}, {"step": "H2* → 2 H*, with no saddle by assumption", "times": "3", "note": "Many starts of H2* fell apart as they relaxed on the learned potential PET-MAD, so the simulation lets it split and rejoin with no saddle, beside any path that has one. DFT didn't test that.", "reaction_energy_eV": {"rev-vdW-DF2": -1.2, "r²SCAN+rVV10": -1.43, "optB88-vdW": -1.09, "RPBE": -1.04}}, {"step": "cyclo[CCCHCHCH]* + H* → cyclo[CCHCHCHCH]*", "rev-vdW-DF2": [0.34, 0.81, 3.6, 5.1, 6.2], "r²SCAN+rVV10": [0.44, 0.85, 3.2, 4.8, 5.9], "optB88-vdW": [0.32, 0.82, 3.5, 5.0, 6.1], "RPBE": [0.32, 0.81, 3.6, 5.1, 6.1], "bonds_at_the_saddle": "C–H 1.43 Å", "log10_prefactor": 12.2}, {"step": "cyclo[CCHCHCHCH]* + H* → (Cp)*", "rev-vdW-DF2": [-0.39, 0.52, 7.0, 8.0, 8.7], "r²SCAN+rVV10": [-0.38, 0.54, 6.9, 7.9, 8.5], "optB88-vdW": [-0.37, 0.55, 6.7, 7.7, 8.4], "RPBE": [-0.34, 0.52, 7.0, 8.0, 8.7], "bonds_at_the_saddle": "C–H 1.57 Å", "log10_prefactor": 12.6}, {"step": "(Cp)* + H* → CpH*", "rev-vdW-DF2": [-0.18, 0.85, 3.1, 4.7, 5.7], "r²SCAN+rVV10": [-0.25, 0.82, 3.5, 4.9, 5.9], "optB88-vdW": [-0.14, 0.95, 2.1, 3.8, 4.9], "RPBE": [-0.18, 0.94, 2.1, 3.8, 5.0], "bonds_at_the_saddle": "C–H 1.58 Å", "log10_prefactor": 12.1}, {"step": "CpH* → CpH(g)", "rev-vdW-DF2": [2.08, 2.08, -2.9, 0.8, 3.4], "r²SCAN+rVV10": [2.45, 2.45, -6.8, -2.4, 0.6], "optB88-vdW": [1.87, 1.87, -0.6, 2.7, 5.0], "RPBE": [0.84, 0.84, 10.4, 11.8, 12.7], "log10_prefactor": 19.1}, {"step": "Ir(s) + Al* → IrAl(s)", "reaction_energy_eV": {"rev-vdW-DF2": -0.97, "r²SCAN+rVV10": -1.13, "optB88-vdW": -0.99, "RPBE": -1.17}}, {"step": "Cl* + H* → HCl*", "times": "3", "rev-vdW-DF2": [1.37, 1.43, -2.4, 0.3, 2.2], "r²SCAN+rVV10": [1.56, 1.58, -3.9, -1.0, 1.0], "optB88-vdW": [1.32, 1.4, -2.1, 0.5, 2.3], "RPBE": [1.08, 1.26, -0.5, 1.8, 3.4], "bonds_at_the_saddle": "Cl–H 1.35 Å", "log10_prefactor": 12.8}, {"step": "HCl* → HCl(g)", "times": "3", "rev-vdW-DF2": [0.27, 0.27, 11.4, 11.8, 12.1], "r²SCAN+rVV10": [0.28, 0.28, 11.3, 11.7, 12.0], "optB88-vdW": [0.3, 0.3, 11.1, 11.5, 11.8], "RPBE": [0.02, 0.02, 13.0, 13.1, 13.1], "log10_prefactor": 14.2}]}]}, "competing_reactions": {"fastest_steps_of_each_reactant_and_ligand": {"Ir(C2H4)2(Cp)*": [{"step": "Ir(C2H4)2(Cp)* → Ir(cyclo[CCHCHCHCH])(C2H4)2* + H*", "values": "as above"}, {"step": "Ir(C2H4)2(Cp)* → Ir(C2H4)2Cp(g)", "rev-vdW-DF2": [0.66, 0.66, 11.1, 12.1, 12.8], "r²SCAN+rVV10": [0.84, 0.84, 9.2, 10.6, 11.5], "optB88-vdW": [0.72, 0.72, 10.5, 11.7, 12.4], "RPBE": [-0.39, 0.0, 13.0, 13.1, 13.1], "log10_prefactor": 18.0}, {"step": "Ir(C2H4)2(Cp)* + H* → Ir(C2H4)2* + CpH*", "note": "Its top is the highest of several saddles.", "rev-vdW-DF2": [-2.15, 0.99, -0.4, 1.4, 2.7], "r²SCAN+rVV10": [-2.41, 0.98, -0.3, 1.5, 2.8], "optB88-vdW": [-2.03, 1.03, -0.8, 1.1, 2.4], "RPBE": [-1.35, 1.72, -8.2, -5.0, -2.8], "bonds_at_the_saddle": "Ir–C 2.12 Å, C–H 2.31 Å", "log10_prefactor": 10.1}], "AlCl3*": [{"step": "AlCl3* → AlCl2* + Cl*", "values": "as above"}, {"step": "AlCl3* → AlCl3(g)", "rev-vdW-DF2": [2.08, 2.08, -4.7, -1.1, 1.5], "r²SCAN+rVV10": [2.29, 2.29, -7.0, -2.9, -0.1], "optB88-vdW": [2.08, 2.08, -4.7, -1.1, 1.5], "RPBE": [1.08, 1.08, 5.9, 7.7, 9.0], "log10_prefactor": 17.2}], "H2*": [{"step": "H2* → 2 H*, with no saddle by assumption", "values": "as above"}, {"step": "H2* → H2(g)", "values": "as above"}, {"step": "H2* → 2 H*", "rev-vdW-DF2": [-1.2, 0.11, 10.2, 10.4, 10.5], "r²SCAN+rVV10": [-1.43, 0.03, 11.0, 11.0, 11.1], "optB88-vdW": [-1.09, 0.13, 10.0, 10.2, 10.3], "RPBE": [-1.04, 0.21, 9.1, 9.5, 9.8], "bonds_at_the_saddle": "H–H 0.77 Å", "log10_prefactor": 11.3}], "C2H4*": [{"step": "C2H4* → CH2CH* + H*", "rev-vdW-DF2": [0.05, 0.68, 6.7, 7.7, 8.5], "r²SCAN+rVV10": [-0.02, 0.64, 7.2, 8.1, 8.8], "optB88-vdW": [0.14, 0.8, 5.4, 6.7, 7.5], "RPBE": [0.14, 0.78, 5.6, 6.8, 7.7], "bonds_at_the_saddle": "C–H 1.52 Å", "log10_prefactor": 13.7}, {"step": "C2H4* → C2H4(g)", "values": "as above"}, {"step": "C2H4* → 2 CH2*", "rev-vdW-DF2": [0.96, 1.93, -6.7, -3.3, -0.9], "r²SCAN+rVV10": [0.93, 2.05, -7.9, -4.3, -1.7], "optB88-vdW": [1.05, 1.9, -6.4, -3.0, -0.6], "RPBE": [1.05, 2.03, -7.7, -4.1, -1.6], "bonds_at_the_saddle": "C–C 2.75 Å", "log10_prefactor": 13.7}], "(Cp)*": [{"step": "(Cp)* → cyclo[CCHCHCHCH]* + H*", "rev-vdW-DF2": [0.39, 0.91, 4.9, 6.4, 7.4], "r²SCAN+rVV10": [0.38, 0.91, 4.8, 6.4, 7.4], "optB88-vdW": [0.37, 0.92, 4.7, 6.3, 7.3], "RPBE": [0.34, 0.85, 5.5, 6.9, 7.9], "bonds_at_the_saddle": "C–H 1.57 Å", "log10_prefactor": 14.4}]}, "the_precursor_alone": {"about": "One dose and purge of the precursor on the clean face at 400 °C, in rev-vdW-DF2's simulation.", "gases_given_off_less_taken_up_per_nm2": {"H2(g)": 6.6, "C2H4(g)": 4.6, "Ir(C2H4)2Cp(g)": -3.0}, "left_on_each_nm2": {"CCHCHCC*": 1.8, "CCHCHCHC*": 1.3, "C2*": 1.0, "CCHCHC*": 0.21, "Ir*": 0.065}, "one_of_its_routes": "Ir(C2H4)2Cp(g) → Ir(s) + CCHCHCHC* + 2 C2H4(g) + H2(g)", "steps": [{"step": "Ir(C2H4)2Cp(g) → Ir(C2H4)2(Cp)*", "values": "as above"}, {"step": "Ir(C2H4)2(Cp)* → Ir(cyclo[CCHCHCHCH])(C2H4)2* + H*", "values": "as above"}, {"step": "Ir(cyclo[CCHCHCHCH])(C2H4)2* → Ir(C2H4)2* + cyclo[CCHCHCHCH]*", "values": "as above"}, {"step": "Ir(C2H4)2* → Ir(C2H4)* + C2H4*", "values": "as above"}, {"step": "cyclo[CCHCHCHCH]* → cyclo[CCCHCHCH]* + H*", "values": "as above"}, {"step": "cyclo[CCCHCHCH]* → CCHCHCHC*", "values": "as above"}, {"step": "Ir(C2H4)* → Ir* + C2H4*", "values": "as above"}, {"step": "C2H4* → C2H4(g)", "times": "2", "values": "as above"}, {"step": "2 H* → H2*, with no saddle by assumption", "values": "as above"}, {"step": "H2* → H2(g)", "values": "as above"}, {"step": "Ir* → Ir(s)", "values": "as above"}]}, "by_thermodynamics": {"about": "Each reactant's most favourable overall reaction by itself or with the film, whatever its rate, among the calculated solids and this network's gases, by rev-vdW-DF2's free energy at 300 °C.", "Ir(C2H4)2Cp": {"reaction": "Ir(C2H4)2Cp(g) → Ir(s) + 23/4 C(s) + 13/4 CH4(g)", "electronic energy, and free energy at 200, 300 and 400 °C with each gas at 1 bar, in eV": {"rev-vdW-DF2": [-5.13, -6.44, -6.68, -6.92], "r²SCAN+rVV10": [-5.27, -6.58, -6.82, -7.06], "optB88-vdW": [-5.21, -6.52, -6.77, -7.0], "RPBE": [-4.32, -5.63, -5.88, -6.11]}, "agreement": "The functionals agree on the sign at 300 °C, where they differ by up to 0.94 eV, or 14% of its mean size."}, "AlCl3": {"reaction": "AlCl3(g) → 1/2 [AlCl3]2(g)", "electronic energy, and free energy at 200, 300 and 400 °C with each gas at 1 bar, in eV": {"rev-vdW-DF2": [-0.63, -0.22, -0.14, -0.06], "r²SCAN+rVV10": [-0.72, -0.3, -0.23, -0.15], "optB88-vdW": [-0.65, -0.24, -0.16, -0.08], "RPBE": [-0.46, -0.05, 0.03, 0.11]}, "agreement": "The functionals disagree on the sign at 300 °C, where they differ by up to 0.26 eV, or 186% of its mean size."}, "H2": "none"}, "decomposition_in_the_gas": {"method": "Single points in Gaussian bases in our DFT code, on PBE0-D3(BJ) structures, for the single steps that a search with the learned potential OrbMol-v2 found likeliest. Saddles have transition-state theory's rates, and bonds that break without one a ceiling, from rejoining at every collision. The rates are for 10 Pa of the vapour in 100 Pa of N2, and are forward ones alone, so less is lost where the products rejoin. Surfaces, chains and routes of several steps aren't counted, and can be far faster. Against 5 measured rates of silanes' and aluminium alkyls' eliminations at high pressure, the rates were off by a mean factor of 18.1 in ωB97M-V, 19.8 in PBE0-D3(BJ) and 86.0 in r²SCAN-D4. As free-energy barriers, in ωB97M-V, 8 differences between them of over 0.2 eV (0.68 on average) were 29% off, and 100% had the right sign. So ωB97M-V missed our pass mark (tenfold, with differences under 50% off and 85% right in sign). No transition metal's rate was checked, nor the slowing at low pressure. These rates aren't in the simulation.", "Ir(C2H4)2Cp": {"fastest_at_400_°C": "Ir(C2H4)2Cp → Ir(C2H4)Cp + C2H4", "log10 of a ceiling on the calculated channels' forward rate per second at 200, 300 and 400 °C": {"ωB97M-V": [-3.6, 0.2, 2.9], "PBE0-D3(BJ)": [-4.6, -0.6, 2.2], "r²SCAN-D4": [-4.5, -0.5, 2.4], "ωB97M(2)": [-5.3, -1.1, 1.8], "CCSD(T)": [-4.0, -0.1, 2.7]}}, "AlCl3": {"fastest_at_400_°C": "AlCl3 → AlCl2 + Cl", "log10 of a ceiling on the calculated channels' forward rate per second at 200, 300 and 400 °C": {"ωB97M-V": [-40.4, -30.4, -24.0], "PBE0-D3(BJ)": [-38.6, -28.8, -22.6], "r²SCAN-D4": [-38.8, -29.1, -22.9], "ωB97M(2)": [-39.3, -29.6, -23.4], "CCSD(T)": [-39.3, -29.6, -23.4]}, "notes_on_the_results": {"doubts": ["The splitting of Al2Cl6 isn't counted as decomposition. In ωB97M-V, 0.134% of the formula units in 10 Pa are single AlCl3 at 100 °C, and 99.8% at 400 °C. The total lacks their reactions with each other, and the oligomers' own channels."]}}, "H2": {"fastest_at_400_°C": "H2 → 2 H", "log10 of a ceiling on the calculated channels' forward rate per second at 200, 300 and 400 °C": {"ωB97M-V": [-39.8, -31.6, -25.8], "PBE0-D3(BJ)": [-38.0, -30.1, -24.5], "r²SCAN-D4": [-39.4, -31.3, -25.6], "ωB97M(2)": [-39.8, -31.6, -25.8], "CCSD(T)": [-40.2, -31.9, -26.1]}}}}, "simulated_growth": {"about": "Simulated every 25 °C. Growth is the metal's atoms a nm² in the last cycle, and counts from 0.15. It's unlimited, as in chemical vapour deposition, if it's over 30 or if a dose of the precursor by itself still deposits over a quarter as much after 200 to 1,900 s of it, on the shared steps, which lack any traps or routes that this cycle's add. That deposit may then still be changing, by tenfold or more. What one reactant deposits otherwise is named at about that share, and etching is a net loss of the metal. Such rates assume an endless supply of gas. Self-limited growth needn't be saturated, since the cycle may clear the residues that stop a reactant by itself. A window is where growth is self-limited, the metal's share of the deposit is within 9 at.% of the film's, the precursor doesn't go on depositing with its residues, and no foreign solid is named. One is named only if it's favoured at the end of every dose (in unlimited growth, of the precursor's), among the elements and the incomplete set of compounds, nearly all binary, that were calculated. The face also has to hold over one atom a nm² of each of its foreign elements, even if only in whole ligands, so a solid may be favoured within a window too. Of several, the one that gains most for each of its atoms is named, though another may be more stable. All four functionals put every checked deposition from a halide, a carbonyl or RuO4 too far uphill, by about half of its enthalpy's mean size, so a lack of growth, or etching, may be false even where they agree.", "doubt": "The precursor's carbon has no sink in the model's main runs, so any that stays shuts the face, and limits the growth by assumption. A lack of deposition by the precursor alone, or a window's upper end, is therefore no sign that it's stable. In the other limit, if its carbon can also become graphite with no barrier, which may be too easy, the precursor alone first goes on depositing at 425 °C in rev-vdW-DF2. Only bare C atoms and chains become graphite, so any other fragments can jam the face, and delay that by over 100 K. Whether rev-vdW-DF2 has a window rests on which adsorbates are assumed to crowd each other.", "rev-vdW-DF2": {"outcomes": {"50 to 75 °C": "no growth of IrAl", "100 to 250 °C": "self-limited growth, off the film's composition", "275 to 300 °C": "self-limited growth", "325 to 350 °C": "self-limited growth, off the film's composition", "375 to 450 °C": "self-limited growth, off the film's composition, with solid C favoured", "475 to 650 °C": "self-limited growth, off the film's composition"}, "°C": [100, 150, 200, 250, 300, 350, 400], "Ir in a cycle": [0.16, 1.3, 1.8, 0.99, 2.0, 2.2, 2.4], "Al in a cycle": [-0.033, 0.0076, 0.036, 0.48, 1.5, 1.3, 0.78], "Ir from the precursor alone, with no sink for its carbon": [0.021, 0, 0, 0, 0, 0, 0], "Ir from the precursor alone, if its residues can form solids, and its carbon graphite, with no barrier": [0.021, 0, 0, 0, 0, 0, 0], "still_changing_in_the_last_cycle": "125 and 225 to 275 °C", "C left in broken ligands by its first dose": [11, 13, 18, 19, 19, 19, 18], "at_75_°C_where_the_cycles_give_no_growth": {"left_on_each_nm2": {"H*": 7.7, "CCHCHCHC*": 2.6, "Cl*": 2.4, "Ir(C2H4)*": 1.5}}}, "r²SCAN+rVV10": {"outcomes": {"50 to 125 °C": "no growth of IrAl", "150 to 300 °C": "self-limited growth, off the film's composition", "325 to 400 °C": "self-limited growth", "425 to 650 °C": "self-limited growth, off the film's composition"}, "°C": [100, 150, 200, 250, 300, 350, 400], "Ir in a cycle": [0.013, 0.4, 1.4, 1.2, 0.84, 1.5, 2.0], "Al in a cycle": [0, 0, 0.062, 0.13, 0.57, 1.5, 1.5], "Ir from the precursor alone, with no sink for its carbon": [0.027, 0, 0, 0, 0, 0, 0], "Ir from the precursor alone, if its residues can form solids, and its carbon graphite, with no barrier": [0.027, 0, 0.01, 0, 0, 0, 0], "earlier_cycles_that_did_grow_where_the_last_doesn't,_if_ten_or_more": {"125 °C": 10}, "C left in broken ligands by its first dose": [11, 14, 18, 17, 19, 18, 17], "at_125_°C_where_the_cycles_give_no_growth": {"left_on_each_nm2": {"H*": 12, "CCHCHCHC*": 3.5, "AlHCl2*": 1.9, "Cl*": 1.5}}}, "optB88-vdW": {"outcomes": {"50 to 100 °C": "no growth of IrAl", "125 to 300 °C": "self-limited growth, off the film's composition", "325 to 400 °C": "self-limited growth, off the film's composition, with solid C favoured", "425 to 650 °C": "self-limited growth, off the film's composition"}, "°C": [100, 150, 200, 250, 300, 350, 400], "Ir in a cycle": [0, 1.4, 2.1, 2.3, 2.7, 3.0, 3.4], "Al in a cycle": [0, 0, 0.015, 0.28, 1.3, 1.2, 0.59], "Ir from the precursor alone, with no sink for its carbon": [0.021, 0, 0, 0, 0, 0, 0], "Ir from the precursor alone, if its residues can form solids, and its carbon graphite, with no barrier": [0.021, 0, 0, 0, 0, 0, 0.099], "still_changing_in_the_last_cycle": "125 °C", "C left in broken ligands by its first dose": [11, 14, 19, 19, 19, 19, 19], "at_100_°C_where_the_cycles_give_no_growth": {"left_on_each_nm2": {"Ir(Cp)*": 3.9, "H*": 3.9, "AlCl2*": 3.1, "AlCl*": 0.54}, "most_limiting_step": "Ir(C2H4)* → Ir* + C2H4*, in the dose and purge of AlCl3. Its barrier on the bare face is 1.11 eV. Made ten times faster both ways, it raises the growth a few cycles later from 0.0034 to 0.0081, the most of 19 tried that pile up no residue. Over the last 20 of 200 more cycles the mean growth is 0.011 with that haste, and 0.0029 without. It makes a bare adatom, which real growth may not need."}}, "RPBE": {"outcomes": {"50 to 650 °C": "no growth of IrAl"}, "°C": [100, 150, 200, 250, 300, 350, 400], "Ir in a cycle": [0, 0, 0, 0, 0, 0, 0], "Al in a cycle": [0, 0, 0, 0, 0, 0, 0], "Ir from the precursor alone, with no sink for its carbon": [0, 0, 0, 0, 0, 0, 0], "Ir from the precursor alone, if its residues can form solids, and its carbon graphite, with no barrier": [0, 0, 0, 0, 0, 0, 0], "still_changing_in_the_last_cycle": "550 °C", "where_the_film_loses_almost_only_Al,_which_can't_last": "500 to 525 °C", "C left in broken ligands by its first dose": [0, 0, 0, 0, 0, 0, 0], "at_400_°C_where_the_cycles_give_no_growth": {"left_on_each_nm2": {"AlCl*": 0.27}, "most_limiting_step": "Ir(C2H4)2(Cp)* → Ir(cyclo[CCHCHCHCH])(C2H4)2* + H*, in the dose and purge of Ir(C2H4)2Cp. Its barrier on the bare face is 0.31 eV. Made ten times faster both ways, it raises the growth a few cycles later from 1.6e-05 to 0.00015, the most of 26 tried that pile up no residue. Over the last 20 of 200 more cycles the mean growth is 0.00015 with that haste, and 1.6e-05 without."}}, "rev-vdW-DF2, if every adsorbate crowds every other": {"50 to 125 °C": "no growth of IrAl", "150 to 650 °C": "self-limited growth, off the film's composition"}, "rev-vdW-DF2, if a metal atom can join or leave the film with one halogen, as at a kink": {"50 to 75 °C": "no growth of IrAl", "100 to 250 °C": "self-limited growth, off the film's composition", "275 to 300 °C": "self-limited growth", "325 to 350 °C": "self-limited growth, off the film's composition", "375 to 450 °C": "self-limited growth, off the film's composition, with solid C favoured", "475 to 650 °C": "self-limited growth, off the film's composition"}}, "one_simulated_cycle": {"about": "Cycle 56 of rev-vdW-DF2's simulation at 300 °C, on each nm². Only the largest amounts are given.", "doses": [{"dose": "Ir(C2H4)2Cp", "gases_given_off_less_taken_up": {"C2H4(g)": 4.0, "H2(g)": 2.2, "Ir(C2H4)2Cp(g)": -2.0}, "left_after_its_purge": {"CCHCHCHC*": 3.8, "AlCl*": 0.1, "C2*": 0.055, "CCHCHC*": 0.053}, "change_in_solids": {"Ir(s)": 2.0}}, {"dose": "AlCl3", "gases_given_off_less_taken_up": {"AlCl3(g)": -0.84, "[AlCl3]2(g)": -0.33, "H2(g)": 0.033, "HCl(g)": 0.012}, "left_after_its_purge": {"CCHCHCHC*": 3.7, "AlCl*": 2.7, "Cl*": 0.65, "AlCl2*": 0.64, "CCHCHCC*": 0.13, "CCHCHC*": 0.056}, "change_in_solids": {"IrAl(s)": -1.7, "Ir(s)": 1.7}}, {"dose": "H2", "gases_given_off_less_taken_up": {"H2(g)": -5.6, "HCl(g)": 4.5, "CpH(g)": 2.0, "C2H4(g)": 0.12, "AlCl3(g)": 0.0094}, "left_after_its_purge": {"CCHCHCHC*": 1.8, "AlCl*": 0.11}, "change_in_solids": {"IrAl(s)": 3.2, "Ir(s)": -3.2}}]}, "simulated_window_up_to_400_°C": {"rev-vdW-DF2": "275 to 300 °C", "r²SCAN+rVV10": "325 to 400 °C", "optB88-vdW": "none", "RPBE": "none", "agreement": "The functionals disagree on whether there is one.", "rev-vdW-DF2, if every adsorbate crowds every other": "none", "rev-vdW-DF2, if a metal atom can join or leave the film with one halogen, as at a kink": "275 to 300 °C", "what the precursor's own deposition leaves of each window if its carbon can also become graphite with no barrier": {"rev-vdW-DF2": "275 to 300 °C", "r²SCAN+rVV10": "325 to 400 °C"}, "caveat": "Within rev-vdW-DF2's window, a long dose of the precursor by itself favours solid C. It might go on decomposing on that solid, which the model can't show, so a real window may end far lower.", "solids_within_a_cycle": "At 300 °C rev-vdW-DF2 favours solid C after Ir(C2H4)2Cp, by 0.99 eV an atom; and C after AlCl3, by 1.07 eV an atom. The model keeps such atoms on top, for another dose to remove, so a real film may be less pure, or that solid.", "self-limited growth, without the window's other conditions": {"rev-vdW-DF2": "100 to 400 °C", "r²SCAN+rVV10": "150 to 400 °C", "optB88-vdW": "125 to 400 °C", "RPBE": "none"}}}